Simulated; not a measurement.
{"formula": "Ba3Sb2S7", "space_group": "C2/c", "property": "band gap under pressure", "method": {"name": "r²SCAN+rVV10, from cells of slightly less and more volume with the shape and atoms relaxed, at 0 K", "program": "dft", "known_error": "In our tests of r²SCAN on nine mostly stiff crystals without moments, the gap's dE/d ln V was on average 1.0 eV from the measured one and its dE/dP 7 meV per GPa, though a soft crystal's error per GPa can be many times that."}, "notes": ["The slopes leave out spin–orbit coupling, which can change them.", "The remaining notes are on the crystal's structure and ground state.", "The gap in r²SCAN+rVV10 is typically 20 to 30% too narrow, by our tests."], "values": {"gap_slope_with_pressure_meV_per_GPa": -41.9, "gap_slope_with_log_volume_eV": 1.21, "least_direct_gap_slope_with_log_volume_eV": 1.2, "hydrostatic_bulk_modulus_GPa": 28.9}, "structure": {"cell": {"a": 18.337, "b": 12.249, "c": 13.159, "beta": 110.14}, "sites": [["Ba", "8f", 0.0982, 0.0038, 0.1727], ["Ba", "8f", 0.1061, 0.4988, 0.1766], ["Ba", "8f", 0.131, 0.2551, 0.4428], ["Sb", "8f", 0.0836, 0.2769, 0.9079], ["Sb", "8f", 0.2304, 0.0283, 0.9897], ["S", "8f", 0.0523, 0.251, 0.6278], ["S", "8f", 0.0542, 0.2539, 0.1804], ["S", "8f", 0.0791, 0.4796, 0.9122], ["S", "8f", 0.0856, 0.0083, 0.9153], ["S", "8f", 0.1418, 0.2517, 0.1137], ["S", "8f", 0.2458, 0.1013, 0.6349], ["S", "8f", 0.2476, 0.1033, 0.362]], "relaxed_in": "r²SCAN+rVV10", "starting_structure": "a calculated one from the Materials Project"}, "ground_state": {"method": "r²SCAN+rVV10", "program": "dft", "energy_above_hull_meV_per_atom": 0, "band_gap_eV": 2.15, "band_gap_with_spin_orbit_eV": 2.14, "magnetic_order": "none"}, "notes_on_the_results": {"notes": ["With 2% less and more volume (steps of 0.02 in ln V), and the shape and atoms relaxed, the pressure changes by +0.60 and −0.55 GPa, which is a bulk modulus of 28.9 GPa. Each 1% of volume changes a by 0.38%, b by 0.29% and c by 0.37%, and the angles too.", "The r²SCAN+rVV10 gap changes by −26 meV when squeezed and by +23 meV when stretched, so dE/d ln V is 1.21 eV and dE/dP is −41.9 meV per GPa.", "The least direct gap changes by −26 meV when squeezed and by +22 meV when stretched, so its dE/d ln V is 1.20 eV and its dE/dP is −41.6 meV per GPa."]}, "run_times": {"this_property": ["r²SCAN+rVV10 relaxation in a fixed cell, 7 runs (48 atoms, 30 k-points): from 54 s (3 steps) to 86 s (5 steps) on 16 vCPUs (AMD EPYC), summing to 8.6 min.", "r²SCAN+rVV10 single point with band energies, 3 runs (48 atoms, 9 k-points, bands at 27 k-points): 35 to 38 s each on 16 vCPUs (AMD EPYC), summing to 1.8 min.", "Together these used 2.8 vCPU-hours."]}}